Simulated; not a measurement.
{"material": "amorphous Zr₀.₆Al₀.₄O₁.₈ on GaN", "family": "amorphous insulators on GaN and silicon carbide", "design": {"channel": "GaN", "host": "Zr", "guest": "Al", "share": 0.4, "nitrogen": 0}, "what": "one cell of amorphous Zr₀.₆Al₀.₄O₁.₈", "formula": "Al16Zr24O72", "method": "Quenched from the melt with the learned potential PET-MAD, which also gave the vibrations, and relaxed with its cell in r²SCAN (our DFT code). The gap with vibrations is from one snapshot, so its difference from the gap at rest is noisy. A gap is at Γ. It passes over one filled level for every 20 anions, and up to as many empty ones that are spread over fewer than ten atoms. The optical permittivity is from r²SCAN in VASP.", "check_against_measurements": {"summary": "Barriers for holes were compared with 18 photoemission values from three groups, mostly of simple oxides on GaN. A change of insulator within one group's values was 0.63 eV off, against 1.03 eV for predicting no change, but among the metal oxides alone it was hardly better than predicting no change. Barriers for electrons failed the same check (1.6 eV off, no better than no change), and oxynitrides, the interface's own dipole and the other properties are unchecked.", "properties": {"barrier for holes": {"bar": "missed, with an error in a change of 0.63 eV, where 0.5 was allowed and predicting no change gives 1.03", "least_change_taken_as_resolved": "0.65 eV"}}, "failed": {"barrier for electrons": "an error in a change of 1.63 eV, against a bar of 0.50 and 1.60 for predicting no change"}}, "known_limit": "Against 12 measured cases on GaN and SiC, ten of this method's conduction edges were within about 0.8 eV, as often high as low. MgO's was about 3 eV too low, and that of an oxide of Al and Ti 1.5 eV too high. So a change in the barrier for electrons between insulators was no better than predicting none.", "caveats": ["By our own rule, a cell is partly crystallised if its cations' strongest Bragg peak is over half a perfect crystal's. Glassy ones have 0.15 to 0.4 of it, and some lie between.", "The hybrid's gaps of these glasses can miss those of real films by about 2 eV either way. Silica's is 9.9 eV against a measured 8.9 (Afanas'ev and Stesmans, 2000), and MgO's barriers on GaN are 2.3 eV for holes and 0.1 for electrons, against a measured 1.2 and 2.8 (Supardan and colleagues, 2019)."], "quench_ps": 13.8, "partly_crystallised": false, "density_g_cm3": 4.543, "optical_permittivity_zz": 3.843, "gap_ev": {"r2scan": 4.315, "hse06": 5.435, "dielectric_dependent_pbe0": 6.303, "dielectric_dependent_pbe0_with_vibrations": 5.794}, "cations": {"Al": {"anions_around": 4.562, "median_bond_angstrom": 1.798}, "Zr": {"anions_around": 6.583, "median_bond_angstrom": 2.14}}, "largest_force_left_ev_angstrom": 0.028, "structure_from_learned_potential": {"lattice_angstrom": [[11.147, 0.0, 0.0], [0.0, 11.147, 0.0], [0.0, 0.0, 11.147]], "sites_fractional": [["O", 0.9752, 0.3841, 0.316], ["Al", 0.7271, 0.5913, 0.3719], ["Al", 0.6693, 0.2689, 0.1169], ["Al", 0.5277, 0.7682, 0.3746], ["Zr", 0.6841, 0.2265, 0.7887], ["O", 0.19, 0.6631, 0.645], ["O", 0.3541, 0.3396, 0.1313], ["O", 0.4207, 0.0454, 0.5561], ["Zr", 0.7719, 0.1018, 0.4705], ["O", 0.218, 0.2775, 0.3469], ["O", 0.9236, 0.5222, 0.6344], ["Zr", 0.7285, 0.8331, 0.0411], ["Al", 0.0919, 0.6647, 0.5], ["O", 0.1617, 0.0791, 0.5683], ["O", 0.6014, 0.5067, 0.3241], ["O", 0.5069, 0.2229, 0.7477], ["O", 0.5991, 0.3879, 0.5924], ["O", 0.4105, 0.0893, 0.2751], ["O", 0.7434, 0.3192, 0.248], ["Al", 0.8548, 0.4301, 0.225], ["Zr", 0.0865, 0.9771, 0.4539], ["Zr", 0.0184, 0.4976, 0.9686], ["Al", 0.9652, 0.2731, 0.7667], ["Al", 0.3954, 0.0043, 0.411], ["O", 0.9332, 0.6944, 0.4469], ["O", 0.2978, 0.3107, 0.6104], ["Zr", 0.4429, 0.3889, 0.7049], ["O", 0.5823, 0.9137, 0.1288], ["O", 0.9051, 0.1461, 0.8336], ["Al", 0.3442, 0.5578, 0.9097], ["O", 0.0496, 0.3656, 0.8595], ["Zr", 0.2356, 0.9605, 0.1802], ["O", 0.3461, 0.3943, 0.872], ["O", 0.7704, 0.4814, 0.4768], ["O", 0.3648, 0.934, 0.0461], ["O", 0.8616, 0.448, 0.0688], ["Zr", 0.8113, 0.8012, 0.5555], ["O", 0.146, 0.6927, 0.3528], ["Zr", 0.5328, 0.0145, 0.6829], ["O", 0.103, 0.359, 0.0871], ["Zr", 0.2507, 0.2947, 0.9825], ["O", 0.82, 0.2659, 0.4728], ["Zr", 0.745, 0.488, 0.6723], ["Zr", 0.51, 0.0363, 0.9856], ["O", 0.1893, 0.1678, 0.8115], ["O", 0.8242, 0.3272, 0.7141], ["O", 0.673, 0.7274, 0.4291], ["O", 0.6878, 0.8956, 0.6546], ["Zr", 0.7028, 0.501, 0.9798], ["Zr", 0.9805, 0.7151, 0.2594], ["O", 0.1183, 0.4959, 0.4856], ["O", 0.5278, 0.9241, 0.3672], ["O", 0.1001, 0.8283, 0.5496], ["O", 0.9928, 0.1103, 0.3402], ["O", 0.3594, 0.1498, 0.9785], ["Zr", 0.1567, 0.7467, 0.9821], ["O", 0.3144, 0.5325, 0.3048], ["O", 0.6593, 0.658, 0.0505], ["O", 0.4327, 0.572, 0.0429], ["O", 0.4482, 0.3352, 0.3432], ["O", 0.4753, 0.697, 0.2406], ["O", 0.8172, 0.9963, 0.037], ["O", 0.4269, 0.5712, 0.7704], ["O", 0.1938, 0.5506, 0.9622], ["O", 0.6121, 0.1593, 0.3929], ["O", 0.0367, 0.6551, 0.101], ["O", 0.0514, 0.8976, 0.2613], ["Al", 0.877, 0.6893, 0.8059], ["Zr", 0.9036, 0.0006, 0.207], ["Zr", 0.4528, 0.7593, 0.0596], ["O", 0.3869, 0.7354, 0.4468], ["O", 0.6855, 0.1233, 0.6298], ["O", 0.8457, 0.8182, 0.1845], ["O", 0.2092, 0.1428, 0.1625], ["O", 0.9505, 0.1596, 0.1124], ["O", 0.7448, 0.2473, 0.9783], ["Al", 0.3451, 0.2338, 0.2523], ["Zr", 0.3739, 0.6791, 0.6311], ["Zr", 0.2476, 0.0116, 0.8827], ["Zr", 0.9555, 0.3996, 0.5126], ["O", 0.7182, 0.6685, 0.695], ["O", 0.8362, 0.583, 0.2612], ["O", 0.5641, 0.8352, 0.921], ["O", 0.253, 0.9484, 0.3674], ["O", 0.0303, 0.6838, 0.8612], ["O", 0.3979, 0.5122, 0.5548], ["O", 0.5855, 0.1396, 0.1299], ["O", 0.7501, 0.0234, 0.2938], ["O", 0.594, 0.4027, 0.0882], ["O", 0.8871, 0.9531, 0.4945], ["Al", 0.1858, 0.2062, 0.6538], ["Al", 0.5864, 0.0421, 0.2632], ["Al", 0.6365, 0.7917, 0.773], ["Zr", 0.6322, 0.3408, 0.4149], ["O", 0.3272, 0.7274, 0.9232], ["O", 0.167, 0.8695, 0.807], ["O", 0.4919, 0.8028, 0.6879], ["O", 0.778, 0.7921, 0.8729], ["O", 0.9323, 0.7758, 0.686], ["O", 0.0432, 0.2783, 0.6269], ["Al", 0.8629, 0.1368, 0.9807], ["Al", 0.2996, 0.6917, 0.3069], ["O", 0.6343, 0.0616, 0.8578], ["O", 0.4088, 0.994, 0.8165], ["Al", 0.0919, 0.7788, 0.7065], ["Zr", 0.4618, 0.4846, 0.2025], ["Zr", 0.0688, 0.2484, 0.2301], ["Zr", 0.2806, 0.4192, 0.4487], ["O", 0.6324, 0.4245, 0.8217], ["O", 0.2716, 0.7673, 0.1631], ["O", 0.1343, 0.9308, 0.0288], ["O", 0.8436, 0.5441, 0.8624]]}, "structure_after_r2scan": {"lattice_angstrom": [[10.935, -0.038, -0.158], [-0.038, 11.422, -0.122], [-0.158, -0.122, 11.045]], "sites_fractional": [["O", 0.9743, 0.3831, 0.3175], ["Al", 0.7245, 0.5894, 0.3739], ["Al", 0.6712, 0.2687, 0.1094], ["Al", 0.5287, 0.7752, 0.3763], ["Zr", 0.677, 0.2239, 0.7844], ["O", 0.1909, 0.6641, 0.6408], ["O", 0.3524, 0.3337, 0.1292], ["O", 0.4268, 0.0478, 0.56], ["Zr", 0.7751, 0.1074, 0.4704], ["O", 0.2195, 0.279, 0.3484], ["O", 0.9272, 0.5197, 0.6434], ["Zr", 0.7286, 0.8355, 0.0387], ["Al", 0.0956, 0.6664, 0.4946], ["O", 0.1646, 0.0832, 0.5698], ["O", 0.5975, 0.504, 0.3217], ["O", 0.5001, 0.2372, 0.7648], ["O", 0.6024, 0.3754, 0.5958], ["O", 0.4128, 0.0876, 0.2736], ["O", 0.7419, 0.3197, 0.2471], ["Al", 0.8522, 0.4311, 0.2261], ["Zr", 0.0902, 0.9755, 0.4558], ["Zr", 0.0164, 0.4972, 0.9744], ["Al", 0.9719, 0.2714, 0.7714], ["Al", 0.4024, 0.0091, 0.4123], ["O", 0.934, 0.6926, 0.4458], ["O", 0.2992, 0.3179, 0.607], ["Zr", 0.4453, 0.3963, 0.7098], ["O", 0.5801, 0.9213, 0.1258], ["O", 0.9246, 0.1424, 0.836], ["Al", 0.3381, 0.5583, 0.912], ["O", 0.0619, 0.366, 0.8646], ["Zr", 0.2344, 0.9604, 0.1803], ["O", 0.3386, 0.3994, 0.8733], ["O", 0.7704, 0.4809, 0.4772], ["O", 0.3588, 0.9325, 0.0384], ["O", 0.8573, 0.445, 0.0693], ["Zr", 0.8159, 0.8065, 0.5498], ["O", 0.1472, 0.6928, 0.3473], ["Zr", 0.5364, 0.9953, 0.6859], ["O", 0.1019, 0.3558, 0.091], ["Zr", 0.2396, 0.2956, 0.9714], ["O", 0.8228, 0.2693, 0.4807], ["Zr", 0.7465, 0.481, 0.6768], ["Zr", 0.5034, 0.0384, 0.9839], ["O", 0.1894, 0.1744, 0.8082], ["O", 0.8248, 0.326, 0.7303], ["O", 0.6741, 0.7257, 0.4295], ["O", 0.6958, 0.8865, 0.6613], ["Zr", 0.6969, 0.5117, 0.9819], ["Zr", 0.975, 0.7176, 0.2566], ["O", 0.122, 0.5003, 0.4822], ["O", 0.5347, 0.9279, 0.3703], ["O", 0.1017, 0.8301, 0.5513], ["O", 0.9941, 0.1095, 0.3443], ["O", 0.3484, 0.1467, 0.9814], ["Zr", 0.1537, 0.7499, 0.9813], ["O", 0.3166, 0.5345, 0.3001], ["O", 0.6557, 0.666, 0.0556], ["O", 0.4373, 0.5728, 0.0423], ["O", 0.4475, 0.3331, 0.3419], ["O", 0.4732, 0.7076, 0.2402], ["O", 0.8217, 0.9914, 0.0309], ["O", 0.4209, 0.5731, 0.7737], ["O", 0.192, 0.5543, 0.9776], ["O", 0.6134, 0.1621, 0.3912], ["O", 0.0226, 0.6612, 0.094], ["O", 0.0521, 0.8972, 0.2648], ["Al", 0.8779, 0.6795, 0.7993], ["Zr", 0.9062, 0.0017, 0.2072], ["Zr", 0.4534, 0.7609, 0.0581], ["O", 0.3886, 0.736, 0.4474], ["O", 0.684, 0.1146, 0.6304], ["O", 0.8384, 0.8235, 0.1925], ["O", 0.2059, 0.1382, 0.1707], ["O", 0.947, 0.1573, 0.1144], ["O", 0.7451, 0.2358, 0.9725], ["Al", 0.3425, 0.2287, 0.2491], ["Zr", 0.3762, 0.6759, 0.6296], ["Zr", 0.2392, 0.0156, 0.8805], ["Zr", 0.9608, 0.4044, 0.5144], ["O", 0.7173, 0.6576, 0.6985], ["O", 0.8328, 0.5812, 0.261], ["O", 0.5661, 0.8333, 0.9166], ["O", 0.2578, 0.9498, 0.3696], ["O", 0.0366, 0.6779, 0.8515], ["O", 0.4074, 0.5143, 0.5531], ["O", 0.5834, 0.1436, 0.1267], ["O", 0.7518, 0.0298, 0.291], ["O", 0.597, 0.401, 0.0803], ["O", 0.8863, 0.9552, 0.492], ["Al", 0.1902, 0.2125, 0.65], ["Al", 0.5869, 0.0448, 0.2585], ["Al", 0.6428, 0.7826, 0.7739], ["Zr", 0.6326, 0.3403, 0.4132], ["O", 0.3245, 0.7228, 0.922], ["O", 0.164, 0.8668, 0.8125], ["O", 0.4947, 0.8008, 0.6865], ["O", 0.7851, 0.7819, 0.8762], ["O", 0.9309, 0.7717, 0.6847], ["O", 0.0448, 0.2832, 0.6283], ["Al", 0.8648, 0.1293, 0.9758], ["Al", 0.3033, 0.6914, 0.3012], ["O", 0.6269, 0.0603, 0.8524], ["O", 0.3999, 0.9939, 0.8118], ["Al", 0.0926, 0.7753, 0.7068], ["Zr", 0.4576, 0.4758, 0.1945], ["Zr", 0.0657, 0.2477, 0.2321], ["Zr", 0.2858, 0.4222, 0.4433], ["O", 0.6272, 0.4366, 0.8219], ["O", 0.2686, 0.7701, 0.1596], ["O", 0.1236, 0.9319, 0.0315], ["O", 0.846, 0.5431, 0.869]]}, "run_times": ["r²SCAN and HSE06 on the channel's crystal in our DFT code (4 atoms): 11 s on 16 vCPUs (Intel Xeon).", "melt, quench and vibrations of the glass with PET-MAD, 6 runs (112 atoms): 2,454 to 3,212 s each on 4 vCPUs (AMD EPYC).", "r²SCAN relaxation of the glass in our DFT code, 6 runs (112 atoms): 98 to 473 s each on 16 vCPUs (AMD EPYC, Intel Xeon).", "levels of the glass in our DFT code, once with HSE06 and twice with dielectric-dependent PBE0, 6 runs (112 atoms): 279 to 484 s each on 16 vCPUs (AMD EPYC, Intel Xeon).", "melt and quench of the insulator on the channel with PET-MAD, 10 runs (289 atoms): 643 to 2,499 s each on 16 vCPUs (AMD EPYC, Intel Xeon).", "r²SCAN relaxation of the stack in our DFT code, 10 runs (379 atoms): 356 to 819 s each on 16 vCPUs (AMD EPYC, Intel Xeon)."]}